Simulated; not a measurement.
{"formula": "VFeRh2", "space_group": "I4/mmm", "property": "orbital make-up of the electronic states", "method": {"name": "r²SCAN, with Löwdin's projections of the states", "program": "our DFT code", "known_error": "In our tests on 61 crystals, our DFT code and VASP agreed within 0.05 eV on a centre and 1 point on a share nine times in ten, but another choice of orbitals often changes a share by 10 to 60% of itself, and typically moves a centre by 0.1 eV, or by 0.3 for an early metal's d and 0.7 for a metal's p."}, "notes": ["Our DFT code projects the states on free atoms' orbitals, made orthogonal by Löwdin's method, and our own script averages over energy, so counts and shares are approximate.", "A shell's centre is the mean energy of the middle 80% of its filled states, over all its element's atoms, and its marks are the means around their 10% and 90% points. Its count includes its share of the bonds, so a formally empty shell has one too.", "Energies are from the Fermi level, and states are counted down to −12 eV, or −17 for V 3d. A shell may have gaps between its marks, so its centre is a mean and needn't be a level. Weight in a distant band can pull a mark far out, and the centre too.", "Densities of states are of both spins, and are converged to about 5%, except beside narrow peaks and in dips. Those at the Fermi level are averaged over about 0.1 eV, so beside a steep edge they take in its tail.", "The rest of the states lies in shells that aren't named, such as most elements' outer s, or in no orbital, as between the atoms. Most metals' empty p shells aren't projected on, so their neighbours' counts and shares take in part of that weight.", "The remaining notes are on the crystal's structure and ground state.", "r²SCAN puts the magnetic metals Cr, Fe and Co too low in energy beside many of their compounds, so one that has been made can seem unstable, most of all where that element is among its competing phases.", "r²SCAN can give a metal moments that are too large, or that the real one lacks, and can choose the wrong order."], "structure": {"cell": {"a": 3.881, "c": 7.046}, "sites": [["V", "2a", 0, 0, 0], ["Fe", "2b", 0, 0, 0.5], ["Rh", "4d", 0, 0.5, 0.25]], "relaxed_in": "r²SCAN", "starting_structure": "a calculated one from the Alexandria database"}, "values": {"filled_shells": {"V 3d": {"electrons_per_atom": 3.8, "centre_eV": -2.1, "lower_mark_eV": -4.8, "upper_mark_eV": -0.3}, "Fe 3d": {"electrons_per_atom": 6.5, "centre_eV": -3.4, "lower_mark_eV": -5.1, "upper_mark_eV": -0.8}, "Rh 4d": {"electrons_per_atom": 8.3, "centre_eV": -3.03, "lower_mark_eV": -5.1, "upper_mark_eV": -1.0}}, "states_at_the_fermi_level_per_eV_per_atom": 0.82, "mean_states_per_eV_per_atom_in_ranges_from_the_fermi_level": {"−1.5 to 0 eV": 1.12, "−0.3 to 0 eV": 0.92, "0 to 0.3 eV": 0.67, "0 to 1.5 eV": 1.0}, "shares_at_the_fermi_level_percent": {"V 3d": 35, "Rh 4d": 31, "Fe 3d": 21, "the rest": 13}, "states_at_the_fermi_level_per_eV_per_atom_of_its_element": {"V 3d": 1.14, "Fe 3d": 0.7, "Rh 4d": 0.5}}, "ground_state": {"method": "r²SCAN", "program": "our DFT code", "energy_above_hull_meV_per_atom": 21, "magnetic_order": "antiferromagnetic"}, "notes_on_the_results": {"notes": ["Within 1.5 eV of the Fermi level the density of states, per eV and atom and averaged over about 0.1 eV, is highest (1.76) at the upper end of that range. Within 1.5 eV of the Fermi level it is lowest (0.56) at +0.45 eV."]}, "run_times": {"this_property": ["Our DFT code, r²SCAN single point with density of states (8 atoms, 405 k-points, 2,890-point k-mesh for the density of states, spin-polarised): 18 s on 16 vCPUs (Intel Xeon)."]}}